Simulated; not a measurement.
{"subject": "Diffusion of one Mo adatom on Mo(110) with Sb in a quarter of its top layer", "series": ["Adatoms on Mo(110) with Sb in a quarter of its top layer, in which the adatom changes", "Mo adatoms on Mo(110), with a solute in a quarter of its top layer, in which the solute changes"], "substrate": "The cell has Mo₆₀Sb₄ and one adatom, in 10.89 × 10.89 Å at 109°, and is 22.2 Å high. It was cut from the bcc crystal (a = 3.143 Å in r²SCAN+rVV10), with close-packed rows along x, and its lowest 32 atoms are held. The added element's arrangement is a chosen model, p(2×2), and wasn't compared with others, such as mixed, clustered or misfitted ones. The clean slab was relaxed in each semilocal method, also from one random shake, which found nothing lower by over 0.02 eV. No other reconstruction was tried, whatever the real face does.", "method": {"r²SCAN+rVV10": "Plane-wave PAW in the DFT code, with a cutoff of 450 eV (the middle of a smooth one), 3 × 3 k-points centred on Γ, Gaussian smearing of 0.15 eV extrapolated to zero, and a dipole correction. Spin is collinear, with a free moment. Each site and saddle is converged to 0.03 eV/Å on DFT's own forces, and each saddle's DFT curvature along its path is negative or nearly zero, unless a doubt says otherwise. Forces had an SCF tolerance of 1e-6 eV an atom, which is looser than the default. Each energy had the default, and the program's search for lower electronic states.", "PBEsol": "Converged in the same way at its own lattice constant (-0.4%), with a cutoff of 420 eV. Its points began at r²SCAN+rVV10's, and it had no search of its own for other sites or paths.", "RPBE": "Converged in the same way at its own lattice constant (+1.0%), with a cutoff of 420 eV. Its points began at r²SCAN+rVV10's, and it had no search of its own for other sites or paths.", "search": "The learned potential PET-MAD-S v1.6.0, corrected to this case's 41 r²SCAN+rVV10 points, proposed the structures. From 14 unlike places it found 2 sites and traced 7 paths between sites, and 5 exchanges with one surface atom, of which DFT followed the lowest if it came within about 0.6 eV of the hops. Every energy here is DFT's, but which sites a saddle joins, and the stability of each point in other directions, rest on that corrected potential.", "left_out": "The energies have no zero-point or thermal part, and no spin–orbit coupling. The cell is neutral, and the surface has no defects but those named."}, "known_errors": ["No measurement on a strained, capped, alloyed or partly covered metal was compared. Against 87 measured barriers on flat faces, mostly of metals, r²SCAN+rVV10's median error is 26% (0.08 eV), more often too high than too low, which misses our mark of 20%. Between cases that share an adatom or a substrate and differ by over 0.1 eV, it has the right order in 169 of 186 pairs, with a mean error of 47% of the mean difference. The measurements have errors too, and those of different laboratories sometimes differ severalfold. On the 67 that all three have, the median errors are 25% in r²SCAN+rVV10, 26% in PBEsol and 19% in RPBE.", "Against 26 measured adsorption energies of metal atoms, nearly all on metals, r²SCAN+rVV10's median error is 26% (0.53 eV; always guessing the measured median gives 15%), and it binds too strongly in 21. That misses our mark of 10%.", "A harder search from other starts, begun on another potential, was made for 24 random cases of this sort. It changed none of 31 barriers by over 0.03 eV, and 2 more had a value in only one of the searches. Rearranged structures are only met by chance, and it met one over 0.1 eV below the usual search's lowest in 1 of those cases. In one its lowest site was 1.6 eV (20%) higher.", "In 15 random cases on flat metals, two more layers with a finer k-mesh and more vacuum changed barriers by a mean of 0.01 eV (2% of their mean size) and at most 0.03 eV, and adsorption energies by a mean of 0.04 eV (1% or less of their mean size) and at most 0.14 eV. In 1 case the larger cell gave no barrier. In one more the two cells' lowest sites were unlike structures, 2.8 eV apart.", "In 11 random cases on flat metals, a wider cell changed barriers by a mean of 0.01 eV (3% of their mean size) and at most 0.07 eV, and adsorption energies by a mean of 0.04 eV (1% of their mean size) and at most 0.11 eV. In one more the two cells' lowest sites were unlike structures, 1.1 eV apart."], "meanings": "An adsorption energy is from the clean slab and the free atom, and is negative where the atom binds. A barrier for hopping is the highest saddle on the lowest route that was found from the adatom's lowest site to a copy of it, less that site's energy. A structure counts as rearranged, and not as a site, if an atom of the slab has left its place, or if the adatom lies over 2 Å below where it would touch the slab from above (by covalent radii). In an exchange the adatom takes a surface atom's place, and that atom becomes the adatom. Its barrier also counts from the lowest site.", "doubts": ["Some of these results are doubtful; see the notes after them."], "energies_eV": {"barrier for exchange with a surface atom": {"r²SCAN+rVV10": 0.379, "PBEsol": 0.445, "RPBE": 0.304}, "adsorption energy": {"r²SCAN+rVV10": -3.729, "PBEsol": -4.886, "RPBE": -3.66}, "energy after an exchange, from the adatom's lowest site": {"r²SCAN+rVV10": -2.638}}, "not_found": ["r²SCAN+rVV10 has no barrier for hopping in the easiest direction, as it didn't converge on a saddle at the top of the path."], "agreement_between_methods": ["The adsorption energy spans 1.226 eV among these 3 methods, or 30% of their mean size.", "They agree on the sign of each energy that more than one of them gives."], "rates_per_second": {"about": "At 25, 100, 250 and 400 °C, for crossing one copy of that saddle from the site that its barrier counts from, by transition-state theory with no tunnelling or recrossing. The prefactors haven't been checked against measurements, and an error of 0.1 eV in a barrier changes a rate 49-fold at 25 °C and 5.6-fold at 400 °C.", "exchange with a surface atom": {"prefactor": "6.2e12, 7.8e12, 1.1e13, 1.4e13 (assumed to be kT/h, so these rates may be tenfold off or more)", "r²SCAN+rVV10": "2.4e6, 5.9e7, 2.4e9, 2.0e10", "PBEsol": "1.9e5, 7.6e6, 5.6e8, 6.5e9", "RPBE": "4.5e7, 6.1e8, 1.3e10, 7.4e10", "fastest_over_slowest": "2.4e2, 80, 23, 11"}}, "routes_in_r²SCAN+rVV10": {"barrier for exchange with a surface atom": "On the corrected potential the Sb atom that is pushed out ends 3.5 Å from where the adatom was."}, "sites_and_saddles_in_r²SCAN+rVV10": {"lowest site": {"place": "0.3 Å from a long bridge (the lattice's own site)", "nearest_neighbours_A": "1 Mo at 2.38, 1 Mo at 2.39, 1 Mo at 2.70", "height_over_the_clean_slab's_outermost_atom_A": 1.26, "most_displaced_atom_of_the_slab": "Mo, by 0.10 Å", "adatom's_Bader_charge_e": -0.02, "adatom's_Hirshfeld_moment_muB": 0.0, "change_in_the_work_function_eV": -0.45, "atoms_around_the_adatom_A": "Mo 0.00 0.00 0.00; Mo -1.11 -1.15 -1.77; Mo 0.72 1.44 -1.76; Mo 1.67 -1.17 -1.76; Sb -2.08 1.49 -1.22; Sb -0.25 -3.72 -1.28; Mo -0.24 0.18 -3.94; Sb 3.43 1.49 -1.29"}, "saddle of the exchange": {"energy_over_the_lowest_site_eV": 0.379, "nearest_neighbours_A": "1 Mo at 2.39, 2 Mo at 2.45, 1 Sb at 2.65", "height_over_the_clean_slab's_outermost_atom_A": 0.86, "most_displaced_atom_of_the_slab": "Sb, by 1.38 Å, with its neighbours 1 Mo at 2.65, 1 Mo at 2.72, 2 Mo at 2.77 Å", "adatom's_Bader_charge_e": -0.08, "adatom's_Hirshfeld_moment_muB": 0.0, "change_in_the_work_function_eV": -0.13, "adatom's_rough_share_of_the_motion_along_the_path": 0.38, "atoms_around_the_adatom_A": "Mo 0.00 0.00 0.00; Mo -1.11 -1.57 -1.41; Mo 1.76 -1.01 -1.37; Mo -1.54 1.33 -1.37; Sb 1.53 2.16 0.08; Mo 0.03 0.05 -3.46; Mo -0.06 -3.96 -1.39; Mo -3.72 -1.38 -1.39"}, "end of the exchange": {"energy_over_the_lowest_site_eV": -2.638, "nearest_neighbours_A": "2 Mo at 2.64, 1 Sb at 2.68, 1 Mo at 2.69, 2 Mo at 2.70, 1 Mo at 2.74, 1 Mo at 3.06, 2 Mo at 3.08", "height_over_the_clean_slab's_outermost_atom_A": -0.48, "most_displaced_atom_of_the_slab": "Sb, by 2.27 Å, with its neighbours 1 Mo at 2.68, 1 Mo at 2.72, 2 Mo at 3.04 Å", "place": "in the place of the atom that it pushed out", "adatom's_Bader_charge_e": 0.05, "adatom's_Hirshfeld_moment_muB": 0.0, "change_in_the_work_function_eV": 0.2, "atoms_around_the_adatom_A": "Mo 0.00 0.00 0.00; Mo 0.91 -2.48 -0.09; Mo -2.64 0.03 -0.09; Sb 0.96 1.36 2.10; Mo -0.87 -1.23 -2.22; Mo 2.70 0.07 -0.03; Mo -0.84 2.56 -0.03; Mo 0.96 1.35 -2.18; Mo -1.77 -2.50 -0.07; Mo 1.82 -1.20 -2.18; Mo -1.74 1.32 -2.18; Mo 1.93 2.73 -0.04"}, "other site 1": {"energy_over_the_lowest_site_eV": 0.051, "nearest_neighbours_A": "1 Mo at 2.37, 2 Mo at 2.53, 1 Sb at 2.67", "height_over_the_clean_slab's_outermost_atom_A": 1.2, "most_displaced_atom_of_the_slab": "Sb, by 1.06 Å, with its neighbours 1 Mo at 2.67, 1 Mo at 2.77, 1 Mo at 2.78, 1 Mo at 2.81, 2 Mo at 2.99 Å", "adatom's_Bader_charge_e": -0.03, "adatom's_Hirshfeld_moment_muB": 0.0, "change_in_the_work_function_eV": -0.31, "atoms_around_the_adatom_A": "Mo 0.00 0.00 0.00; Mo 0.91 1.29 -1.77; Mo -1.83 0.58 -1.64; Mo 1.16 -1.53 -1.64; Sb -1.52 -2.15 -0.46; Mo -0.16 -0.23 -3.88; Mo -0.09 3.72 -1.72; Mo 3.54 1.15 -1.72"}}, "clean_surface": {"work_function_eV": {"r²SCAN+rVV10": 4.38, "PBEsol": 4.37, "RPBE": 4.13}, "top_layer's_d_band_centre_from_the_Fermi_level_eV": {"r²SCAN+rVV10": {"Mo": -0.26}}}, "free_atom": {"moment_muB": {"r²SCAN+rVV10": 6.0, "PBEsol": 6.0, "RPBE": 6.0}}, "notes_on_the_results": {"doubts": ["r²SCAN+rVV10 converged on a lower minimum than the one given, which the search's last paths don't include, so it may have missed a lower site."]}, "run_times": ["r²SCAN+rVV10 relaxation of a bulk metal in the DFT code (1 atoms): 9 s on 8 vCPUs (AMD EPYC).", "r²SCAN+rVV10 relaxation of a clean slab (64 atoms): 667 s on 16 vCPUs (AMD EPYC).", "search for sites and paths on the learned potential PET-MAD-S v1.6.0 (65 atoms): 523 s on 8 vCPUs (AMD EPYC).", "r²SCAN+rVV10 single points that steer the search in the DFT code, 8 runs (65 atoms): 134 to 478 s each on 16 vCPUs (AMD EPYC, Intel Xeon).", "search for sites and paths on the learned potential PET-MAD-S v1.6.0, corrected to the DFT points so far, 6 runs (65 atoms): 350 to 1,088 s each on 8 vCPUs (AMD EPYC, Intel Xeon).", "r²SCAN+rVV10 points that settle a minimum, and its search for lower states, in the DFT code, 3 runs (65 atoms): 716 to 1,011 s each on 16 vCPUs (AMD EPYC).", "r²SCAN+rVV10 points that settle a saddle, and its search for lower states, in the DFT code, 4 runs (65 atoms): 519 to 1,099 s each on 16 vCPUs (AMD EPYC).", "r²SCAN+rVV10 single point of a clean slab, with the search for lower states, in the DFT code (64 atoms): 907 s on 16 vCPUs (AMD EPYC).", "r²SCAN+rVV10 states of a free atom in the DFT code (1 atoms): 25 s on 8 vCPUs (AMD EPYC).", "PBEsol relaxation of a bulk metal in the DFT code (1 atoms): 7 s on 8 vCPUs (AMD EPYC).", "PBEsol relaxation of a clean slab, 2 runs (64 atoms): 40 to 296 s each on 16 vCPUs (AMD EPYC).", "PBEsol single point of a clean slab, with the search for lower states, in the DFT code (64 atoms): 336 s on 16 vCPUs (AMD EPYC).", "PBEsol states of a free atom in the DFT code (1 atoms): 10 s on 8 vCPUs (AMD EPYC).", "PBEsol points that settle a minimum, and its search for lower states, in the DFT code (65 atoms): 646 s on 16 vCPUs (AMD EPYC).", "PBEsol points that settle a saddle, and its search for lower states, in the DFT code (65 atoms): 507 s on 16 vCPUs (AMD EPYC).", "RPBE relaxation of a bulk metal in the DFT code (1 atoms): 7 s on 8 vCPUs (AMD EPYC).", "RPBE relaxation of a clean slab, 2 runs (64 atoms): 37 to 339 s each on 16 vCPUs (AMD EPYC).", "RPBE single point of a clean slab, with the search for lower states, in the DFT code (64 atoms): 314 s on 16 vCPUs (AMD EPYC).", "RPBE states of a free atom in the DFT code (1 atoms): 9 s on 8 vCPUs (AMD EPYC).", "RPBE points that settle a minimum, and its search for lower states, in the DFT code (65 atoms): 462 s on 16 vCPUs (AMD EPYC).", "RPBE points that settle a saddle, and its search for lower states, in the DFT code (65 atoms): 669 s on 16 vCPUs (AMD EPYC).", "r²SCAN+rVV10 points that settle a minimum, and its search for lower states, in the DFT code (65 atoms): 48 s on one H100."]}